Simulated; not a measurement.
{"formula": "Cs2AmBr6", "space_group": "P-3m1", "property": "refractive index and optical absorption", "method": {"name": "r²SCAN+rVV10 by independent particles, moved to HSE06's gap, without excitons, local fields, phonons or spin–orbit coupling", "program": "dft", "known_error": "We have no test on magnets, and in our tests on 54 other crystals with direct gaps over 1.2 eV, it missed the refractive index measured below the gap by 3% on average."}, "notes": ["Spin–orbit coupling, which is left out, splits a partly filled f shell, and may change the gap and this spectrum markedly.", "The onsets share the error of HSE06's gap. We have no test on such magnets, and in our tests on four magnetic dioxides of actinides HSE06 missed the measured gap by 0.3 eV on average.", "Coordinates of k are in the reciprocal axes of the conventional cell.", "The remaining notes are on the crystal's structure and ground state.", "Nearly all the compounds of Am from which the hull is built are copies of like elements' compounds, so a missing competing phase is likelier than usual.", "A partly filled 5f shell has several states in r²SCAN, and a calculation can end in one that is up to 0.1 eV per atom above the lowest, with another gap and another ranking of the magnetic orders. In our tests against measurement, r²SCAN bound trivalent americium too weakly, by about 0.8 eV for each Am atom, and tetravalent by 0.4. So it can make americium divalent where it really isn't.", "r²SCAN puts the filled 5f levels of americium too high and the empty ones too low, so the real gap may be much wider than r²SCAN's, as it was by 1.5 to 2 eV in our tests of three dioxides.", "r²SCAN+rVV10 can choose the wrong magnetic order, or give one to a crystal that really has none."], "caution": "Some of these results are doubtful; see the notes after them.", "values": {"refractive_index_at_long_wavelengths": 2.31, "electronic_permittivity": 5.33, "refractive_index_at_589_nm": 1.74, "refractive_index_at_589_nm_by_polarisation": {"across c": 1.62, "along c": 1.96}, "birefringence_at_long_wavelengths": 0.475, "birefringence_at_589_nm": 0.645, "abbe_number": null, "onset_of_direct_absorption_at_1_per_μm_eV": 0.85, "onset_above_band_gap_eV": 0.12, "onset_of_direct_absorption_at_10_per_μm_eV": 0.97, "direct_absorption_at_589_nm_per_μm": 5.0, "efficiency_of_an_ideal_solar_cell_0.5_μm_thick_by_direct_absorption_percent": 21.4}, "structure": {"cell": {"a": 7.716, "c": 6.305}, "sites": [["Cs", "2d", "1/3", "2/3", 0.2534], ["Am", "1a", 0, 0, 0], ["Br", "6i", 0.1711, 0.8289, 0.7552]], "relaxed_in": "r²SCAN+rVV10", "starting_structure": "a guess, made by putting other elements into another crystal's structure, with its cell estimated from like compounds, by learned potentials and a fit to DFT's volumes"}, "ground_state": {"method": "r²SCAN+rVV10", "program": "dft", "energy_above_hull_meV_per_atom": 11, "magnetic_order": "ferromagnetic", "kind_of_order_is_decided_in_this_method": false}, "notes_on_the_results": {"notes": ["Every transition is moved up by 0.51 eV, which makes the least direct gap 0.85 eV, as in HSE06. The band gap in HSE06 is 0.73 eV, and without phonons nothing is absorbed between the two.", "The transition across r²SCAN+rVV10's least direct gap, at a point near k = (0.19, 0.19, 0), is weak: its Kane energy 2|p|²/m is 0.12 eV, as a mean over polarisations (0.18 across c and 0.00 along c). No transition at that point up to 3.0 eV higher has a mean Kane energy of 1 eV.", "Some polarisation reaches 1 per μm at 0.85 eV, and at 0.94 eV all of them do, a spread of 0.09 eV. By axis, it is first reached at 0.85 eV across c and 0.93 eV along c.", "Up to 8 eV, the mean ε₂, smoothed by 0.1 eV, has peaks of 4.7 at 1.0 eV, 1.4 at 3.2 eV, 1.3 at 3.9 eV and 2.0 at 5.8 eV.", "Light of 589 nm lies above the direct gap, so the index there is the real part of a complex one, which we haven't tested and which can change fast with the wavelength. The mean index rises by 0.2361 from 656 to 486 nm, for an Abbe number of 3.2, which doesn't count, since the crystal absorbs at or near those wavelengths.", "Sunlight (AM1.5G) offers 59.2 mA/cm² above the band gap of 0.73 eV, of which a film 500 nm thick on a mirror, with no reflection at its front, absorbs 52.1 by direct transitions. With only the radiative loss of a perfect absorber with that gap, a film's efficiency would be 21.4%. That is as uncertain as the absorption near the edge.", "The shift exceeds the gap that it corrects, so the strength of the absorption near the edge is uncertain. Where that absorption is strong, the index is uncertain too, even at long wavelengths. In a magnet one shift for all transitions is crude, and those within an ion's own shell, which colour many such crystals, are missing. Its magnetic order, with its orbitals, has less symmetry than the given structure, and so adds to any difference between polarisations. Domains, or warmth, would average that part out. With Am, spin–orbit coupling could lower the edge by anything from almost nothing to about 1.2 eV, and no value from this spectrum is corrected for that. If p, d or f levels of Am form a band edge, spin–orbit coupling mixes them, which can brighten a weak or forbidden transition, though not one that parity forbids, and can shrink the spread between polarisations. r²SCAN+rVV10 misplaces the f levels of Am, so the transitions from or to them are unreliable.", "The order of its spins splits polarisations that the given structure makes alike, so the spread of the onsets is unsure, and the birefringence may owe something to that order.", "The remaining notes are on the crystal's structure and ground state.", "Another structure of this formula, one built by analogy with a form of Cs₂NpBr₆, in space group Fm-3m, lies 8 meV per atom below the crystal.", "The ground state's moments on americium are the spins alone, without the orbital moments that spin–orbit coupling brings. The real moments on americium, and their order, may be quite different, or they may vanish.", "A distortion to a lower symmetry strains the crystal by up to 0.7% and shifts atoms by up to 0.04 Å, which is averaged out in the structure that is given."]}, "run_times": {"this_property": ["HSE06 single point with band energies, 3 runs (9 atoms, 30 k-points, spin-polarised): from 7.6 min (bands at 7 k-points) to 8.6 min (bands at 5 k-points) on 16 vCPUs (Intel Xeon), summing to 25 min.", "PBEsol+U single point, 2 runs (9 atoms, 9 k-points, spin-polarised): 11 to 14 s each on 4 vCPUs (Intel Xeon).", "PBEsol+U search for the lowest filling of the orbitals (9 atoms, 9 k-points, spin-polarised, light settings): 27 s on 4 vCPUs (Intel Xeon).", "r²SCAN+rVV10 single point with independent-particle optics, 2 runs (9 atoms, 120 k-points, spin-polarised): 45 s (1 k-point for the optics, 25 empty bands) and 5.1 min (68 empty bands, k·p interpolation between the k-points) on 16 vCPUs (Intel Xeon).", "Together these used 8.2 vCPU-hours."]}}